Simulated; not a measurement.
{"formula": "K4MnCl6", "space_group": "Im-3m", "property": "band gap", "method": {"name": "HSE06, without phonons or spin–orbit coupling", "program": "dft", "known_error": "We have no test on such salts of divalent manganese, and in our tests on ten ionic halides without moments, to which it gave 4 to 6 eV, HSE06 was 1.1 to 2.6 eV narrower than the measured band gap."}, "notes": ["Whether the gap is direct is judged in the zone of the magnetic cell, which is twice as large as the crystal's primitive cell and folds its bands.", "Excitations within a partly filled d shell can absorb light far below this gap.", "The remaining notes are on the crystal's structure and ground state.", "A real form can lie above another if it is made at high pressure or temperature. DFT can also misrank two forms, as r²SCAN puts rutile above anatase, and hcp Co above bcc.", "r²SCAN+U+rVV10 can choose the wrong magnetic order, or give one to a crystal that really has none."], "caution": "The crystal's structure or ground state is in some doubt; see the notes after the results.", "values": {"band_gap_eV": 4.9, "gap_type": "indirect", "least_direct_gap_eV": 5.07, "sizes_of_the_largest_moments_within_atomic_spheres_μB": {"Mn": 4.51}}, "structure": {"cell": {"a": 8.789}, "sites": [["K", "8c", 0.25, 0.25, 0.25], ["Mn", "2a", 0, 0, 0], ["Cl", "12e", 0.2915, 0, 0]], "relaxed_in": "r²SCAN+U+rVV10 (U = 1.7 eV on Mn)", "starting_structure": "a calculated one from the Materials Project"}, "ground_state": {"method": "r²SCAN+U+rVV10", "program": "dft", "energy_above_hull_meV_per_atom": 65, "band_gap_eV": 4.12, "magnetic_order": "antiferromagnetic"}, "notes_on_the_results": {"notes": ["The remaining notes are on the crystal's structure and ground state.", "The crystal lies 65 meV per atom above another structure of this formula, one built by analogy with a form of K₄MnBr₆, in space group R-3c.", "The spins lie 7.6 Å or more apart and hardly couple, so they would be paramagnetic at all but the lowest temperatures."]}, "run_times": {"this_property": ["HSE06 single point with band energies (22 atoms, 16 k-points, bands at 5 k-points, spin-polarised): 59 s on 32 vCPUs (AMD EPYC)."]}}